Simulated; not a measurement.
{"material": "amorphous Ge₀.₆Hf₀.₄O₂ on GaN", "family": "amorphous insulators on GaN and silicon carbide", "design": {"channel": "GaN", "host": "Ge", "guest": "Hf", "share": 0.4, "nitrogen": 0}, "what": "one periodic stack of amorphous Ge₀.₆Hf₀.₄O₂ and GaN(0001), with two interfaces", "formula": "Ga120Hf15Ge23H18N120O85", "method": "Quenched from the melt with the learned potential PET-MAD, and partly relaxed in r²SCAN with the channel's inner planes held. The barriers use this stack's line-up, HSE06 edges for the channel, and dielectric-dependent PBE0 edges for the vibrating glass. The channel is two mirrored halves, whose backs are capped with hydrogen and face each other across a gap.", "check_against_measurements": {"summary": "Barriers for holes were compared with 18 photoemission values from three groups, mostly of simple oxides on GaN. A change of insulator within one group's values was 0.63 eV off, against 1.03 eV for predicting no change, but among the metal oxides alone it was hardly better than predicting no change. Barriers for electrons failed the same check (1.6 eV off, no better than no change), and oxynitrides, the interface's own dipole and the other properties are unchecked.", "properties": {"barrier for holes": {"bar": "missed, with an error in a change of 0.63 eV, where 0.5 was allowed and predicting no change gives 1.03", "least_change_taken_as_resolved": "0.65 eV"}}, "failed": {"barrier for electrons": "an error in a change of 1.63 eV, against a bar of 0.50 and 1.60 for predicting no change"}}, "known_limit": "Against 12 measured cases on GaN and SiC, ten of this method's conduction edges were within about 0.8 eV, as often high as low. MgO's was about 3 eV too low, and that of an oxide of Al and Ti 1.5 eV too high. So a change in the barrier for electrons between insulators was no better than predicting none.", "caveats": ["By our own rule, a cell is partly crystallised if its cations' strongest Bragg peak is over half a perfect crystal's. Glassy ones have 0.15 to 0.4 of it, and some lie between.", "The hybrid's gaps of these glasses can miss those of real films by about 2 eV either way. Silica's is 9.9 eV against a measured 8.9 (Afanas'ev and Stesmans, 2000), and MgO's barriers on GaN are 2.3 eV for holes and 0.1 for electrons, against a measured 1.2 and 2.8 (Supardan and colleagues, 2019)."], "quench_ps": 13.8, "partly_crystallised": false, "strongest_bragg_peak_of_the_cations": 0.314, "barriers_ev": {"electrons": 1.047, "holes": 1.66}, "r2scan_gap_at_one_k_point_ev": 2.364, "largest_force_left_ev_angstrom": 0.173, "structure_from_learned_potential": {"lattice_angstrom": [[9.567, 5.524, 0.0], [-9.567, 5.524, 0.0], [0.0, 0.0, 47.752]], "sites_fractional": [["Ga", 0.999, 0.5023, 0.591], ["Ga", 0.1621, 0.8388, 0.5901], ["Ga", 0.9986, 0.0035, 0.5868], ["Ga", 0.1641, 0.3384, 0.589], ["Ga", 0.3308, 0.6662, 0.5888], ["Ga", 0.3327, 0.1708, 0.585], ["Ga", 0.5015, 0.5043, 0.588], ["Ga", 0.668, 0.8364, 0.5829], ["Ga", 0.4989, 0.0034, 0.5864], ["Ga", 0.6672, 0.3363, 0.5861], ["Ga", 0.8341, 0.6702, 0.5852], ["Ga", 0.8323, 0.1685, 0.5872], ["N", 0.1658, 0.671, 0.577], ["N", 0.3301, 0.9985, 0.5741], ["N", 0.1657, 0.1733, 0.5743], ["N", 0.3334, 0.5032, 0.5746], ["N", 0.4945, 0.8338, 0.5741], ["N", 0.5005, 0.3395, 0.5735], ["N", 0.6661, 0.6678, 0.5728], ["N", 0.8343, 0.0037, 0.5727], ["N", 0.665, 0.1671, 0.5732], ["N", 0.836, 0.5011, 0.5742], ["N", 0.0021, 0.8392, 0.5732], ["N", 0.9971, 0.3375, 0.5749], ["Ga", 0.1661, 0.6672, 0.5346], ["Ga", 0.3323, 0.9987, 0.5332], ["Ga", 0.1662, 0.1681, 0.5333], ["Ga", 0.3334, 0.5002, 0.5337], ["Ga", 0.4979, 0.833, 0.5329], ["Ga", 0.5005, 0.3348, 0.5329], ["Ga", 0.6663, 0.6656, 0.5324], ["Ga", 0.8345, 0.0013, 0.5324], ["Ga", 0.6667, 0.1666, 0.5329], ["Ga", 0.8346, 0.4996, 0.5334], ["Ga", 0.0012, 0.8346, 0.533], ["Ga", 0.9998, 0.3345, 0.5339], ["N", 0.0, 0.5, 0.5198], ["N", 0.1667, 0.8333, 0.5198], ["N", 0.0, 0.0, 0.5198], ["N", 0.1667, 0.3333, 0.5198], ["N", 0.3333, 0.6667, 0.5198], ["N", 0.3333, 0.1667, 0.5198], ["N", 0.5, 0.5, 0.5198], ["N", 0.6667, 0.8333, 0.5198], ["N", 0.5, 0.0, 0.5198], ["N", 0.6667, 0.3333, 0.5198], ["N", 0.8333, 0.6667, 0.5198], ["N", 0.8333, 0.1667, 0.5198], ["Ga", 0.0, 0.5, 0.4788], ["Ga", 0.1667, 0.8333, 0.4788], ["Ga", 0.0, 0.0, 0.4788], ["Ga", 0.1667, 0.3333, 0.4788], ["Ga", 0.3333, 0.6667, 0.4788], ["Ga", 0.3333, 0.1667, 0.4788], ["Ga", 0.5, 0.5, 0.4788], ["Ga", 0.6667, 0.8333, 0.4788], ["Ga", 0.5, 0.0, 0.4788], ["Ga", 0.6667, 0.3333, 0.4788], ["Ga", 0.8333, 0.6667, 0.4788], ["Ga", 0.8333, 0.1667, 0.4788], ["N", 0.1667, 0.6667, 0.4654], ["N", 0.3333, 1.0, 0.4654], ["N", 0.1667, 0.1667, 0.4654], ["N", 0.3333, 0.5, 0.4654], ["N", 0.5, 0.8333, 0.4654], ["N", 0.5, 0.3333, 0.4654], ["N", 0.6667, 0.6667, 0.4654], ["N", 0.8333, 1.0, 0.4654], ["N", 0.6667, 0.1667, 0.4654], ["N", 0.8333, 0.5, 0.4654], ["N", 0.0, 0.8333, 0.4654], ["N", 1.0, 0.3333, 0.4654], ["Ga", 0.1667, 0.6667, 0.4244], ["Ga", 0.3333, 1.0, 0.4244], ["Ga", 0.1667, 0.1667, 0.4244], ["Ga", 0.3333, 0.5, 0.4244], ["Ga", 0.5, 0.8333, 0.4244], ["Ga", 0.5, 0.3333, 0.4244], ["Ga", 0.6667, 0.6667, 0.4244], ["Ga", 0.8333, 1.0, 0.4244], ["Ga", 0.6667, 0.1667, 0.4244], ["Ga", 0.8333, 0.5, 0.4244], ["Ga", 0.0, 0.8333, 0.4244], ["Ga", 1.0, 0.3333, 0.4244], ["N", 0.0, 0.5, 0.411], ["N", 0.1667, 0.8333, 0.411], ["N", 0.0, 0.0, 0.411], ["N", 0.1667, 0.3333, 0.411], ["N", 0.3333, 0.6667, 0.411], ["N", 0.3333, 0.1667, 0.411], ["N", 0.5, 0.5, 0.411], ["N", 0.6667, 0.8333, 0.411], ["N", 0.5, 0.0, 0.411], ["N", 0.6667, 0.3333, 0.411], ["N", 0.8333, 0.6667, 0.411], ["N", 0.8333, 0.1667, 0.411], ["Ga", 0.0, 0.5, 0.37], ["Ga", 0.1667, 0.8333, 0.37], ["Ga", 0.0, 0.0, 0.37], ["Ga", 0.1667, 0.3333, 0.37], ["Ga", 0.3333, 0.6667, 0.37], ["Ga", 0.3333, 0.1667, 0.37], ["Ga", 0.5, 0.5, 0.37], ["Ga", 0.6667, 0.8333, 0.37], ["Ga", 0.5, 0.0, 0.37], ["Ga", 0.6667, 0.3333, 0.37], ["Ga", 0.8333, 0.6667, 0.37], ["Ga", 0.8333, 0.1667, 0.37], ["N", 0.1667, 0.6667, 0.3566], ["N", 0.3333, 1.0, 0.3566], ["N", 0.1667, 0.1667, 0.3566], ["N", 0.3333, 0.5, 0.3566], ["N", 0.5, 0.8333, 0.3566], ["N", 0.5, 0.3333, 0.3566], ["N", 0.6667, 0.6667, 0.3566], ["N", 0.8333, 1.0, 0.3566], ["N", 0.6667, 0.1667, 0.3566], ["N", 0.8333, 0.5, 0.3566], ["N", 0.0, 0.8333, 0.3566], ["N", 1.0, 0.3333, 0.3566], ["H", 0.3333, 1.0, 0.3352], ["H", 0.1667, 0.1667, 0.3352], ["H", 0.3333, 0.5, 0.3352], ["H", 0.5, 0.8333, 0.3352], ["H", 0.6667, 0.6667, 0.3352], ["H", 0.6667, 0.1667, 0.3352], ["H", 0.8333, 0.5, 0.3352], ["H", 0.0, 0.8333, 0.3352], ["H", 1.0, 0.3333, 0.3352], ["Ga", 0.9987, 0.4932, 0.9985], ["Ga", 0.1768, 0.835, 0.9989], ["Ga", 0.0041, 0.9983, 0.0001], ["Ga", 0.1651, 0.3248, 0.9996], ["Ga", 0.3375, 0.6669, 0.998], ["Ga", 0.335, 0.1665, 0.9994], ["Ga", 0.5071, 0.5006, 0.0005], ["Ga", 0.6737, 0.84, 0.0017], ["Ga", 0.5103, 0.0039, 0.9991], ["Ga", 0.667, 0.3319, 0.003], ["Ga", 0.8433, 0.6679, 0.0032], ["Ga", 0.8409, 0.1704, 0.0001], ["N", 0.1684, 0.6619, 0.0117], ["N", 0.343, 0.0034, 0.0128], ["N", 0.1686, 0.1621, 0.0144], ["N", 0.3354, 0.4982, 0.0112], ["N", 0.502, 0.8329, 0.0133], ["N", 0.4989, 0.3332, 0.0144], ["N", 0.6738, 0.6711, 0.0138], ["N", 0.8401, 0.0041, 0.0138], ["N", 0.6726, 0.1669, 0.0139], ["N", 0.8373, 0.4986, 0.0147], ["N", 0.0107, 0.8348, 0.014], ["N", 0.0045, 0.333, 0.0139], ["Ga", 0.1666, 0.6657, 0.0532], ["Ga", 0.3348, 0.0008, 0.0537], ["Ga", 0.1671, 0.1661, 0.0544], ["Ga", 0.333, 0.4998, 0.0533], ["Ga", 0.4995, 0.8332, 0.0541], ["Ga", 0.4989, 0.3329, 0.0547], ["Ga", 0.6674, 0.6672, 0.0547], ["Ga", 0.8349, 0.0012, 0.0545], ["Ga", 0.6672, 0.1658, 0.0545], ["Ga", 0.8346, 0.4997, 0.0549], ["Ga", 0.0026, 0.8345, 0.0545], ["Ga", 0.0006, 0.3335, 0.0542], ["N", 0.0, 0.5, 0.0678], ["N", 0.1667, 0.8333, 0.0678], ["N", 0.0, 0.0, 0.0678], ["N", 0.1667, 0.3333, 0.0678], ["N", 0.3333, 0.6667, 0.0678], ["N", 0.3333, 0.1667, 0.0678], ["N", 0.5, 0.5, 0.0678], ["N", 0.6667, 0.8333, 0.0678], ["N", 0.5, 0.0, 0.0678], ["N", 0.6667, 0.3333, 0.0678], ["N", 0.8333, 0.6667, 0.0678], ["N", 0.8333, 0.1667, 0.0678], ["Ga", 0.0, 0.5, 0.1088], ["Ga", 0.1667, 0.8333, 0.1088], ["Ga", 0.0, 0.0, 0.1088], ["Ga", 0.1667, 0.3333, 0.1088], ["Ga", 0.3333, 0.6667, 0.1088], ["Ga", 0.3333, 0.1667, 0.1088], ["Ga", 0.5, 0.5, 0.1088], ["Ga", 0.6667, 0.8333, 0.1088], ["Ga", 0.5, 0.0, 0.1088], ["Ga", 0.6667, 0.3333, 0.1088], ["Ga", 0.8333, 0.6667, 0.1088], ["Ga", 0.8333, 0.1667, 0.1088], ["N", 0.1667, 0.6667, 0.1222], ["N", 0.3333, 1.0, 0.1222], ["N", 0.1667, 0.1667, 0.1222], ["N", 0.3333, 0.5, 0.1222], ["N", 0.5, 0.8333, 0.1222], ["N", 0.5, 0.3333, 0.1222], ["N", 0.6667, 0.6667, 0.1222], ["N", 0.8333, 1.0, 0.1222], ["N", 0.6667, 0.1667, 0.1222], ["N", 0.8333, 0.5, 0.1222], ["N", 0.0, 0.8333, 0.1222], ["N", 1.0, 0.3333, 0.1222], ["Ga", 0.1667, 0.6667, 0.1632], ["Ga", 0.3333, 1.0, 0.1632], ["Ga", 0.1667, 0.1667, 0.1632], ["Ga", 0.3333, 0.5, 0.1632], ["Ga", 0.5, 0.8333, 0.1632], ["Ga", 0.5, 0.3333, 0.1632], ["Ga", 0.6667, 0.6667, 0.1632], ["Ga", 0.8333, 1.0, 0.1632], ["Ga", 0.6667, 0.1667, 0.1632], ["Ga", 0.8333, 0.5, 0.1632], ["Ga", 0.0, 0.8333, 0.1632], ["Ga", 1.0, 0.3333, 0.1632], ["N", 0.0, 0.5, 0.1766], ["N", 0.1667, 0.8333, 0.1766], ["N", 0.0, 0.0, 0.1766], ["N", 0.1667, 0.3333, 0.1766], ["N", 0.3333, 0.6667, 0.1766], ["N", 0.3333, 0.1667, 0.1766], ["N", 0.5, 0.5, 0.1766], ["N", 0.6667, 0.8333, 0.1766], ["N", 0.5, 0.0, 0.1766], ["N", 0.6667, 0.3333, 0.1766], ["N", 0.8333, 0.6667, 0.1766], ["N", 0.8333, 0.1667, 0.1766], ["Ga", 0.0, 0.5, 0.2176], ["Ga", 0.1667, 0.8333, 0.2176], ["Ga", 0.0, 0.0, 0.2176], ["Ga", 0.1667, 0.3333, 0.2176], ["Ga", 0.3333, 0.6667, 0.2176], ["Ga", 0.3333, 0.1667, 0.2176], ["Ga", 0.5, 0.5, 0.2176], ["Ga", 0.6667, 0.8333, 0.2176], ["Ga", 0.5, 0.0, 0.2176], ["Ga", 0.6667, 0.3333, 0.2176], ["Ga", 0.8333, 0.6667, 0.2176], ["Ga", 0.8333, 0.1667, 0.2176], ["N", 0.1667, 0.6667, 0.231], ["N", 0.3333, 1.0, 0.231], ["N", 0.1667, 0.1667, 0.231], ["N", 0.3333, 0.5, 0.231], ["N", 0.5, 0.8333, 0.231], ["N", 0.5, 0.3333, 0.231], ["N", 0.6667, 0.6667, 0.231], ["N", 0.8333, 1.0, 0.231], ["N", 0.6667, 0.1667, 0.231], ["N", 0.8333, 0.5, 0.231], ["N", 0.0, 0.8333, 0.231], ["N", 1.0, 0.3333, 0.231], ["H", 0.3333, 1.0, 0.2523], ["H", 0.1667, 0.1667, 0.2523], ["H", 0.3333, 0.5, 0.2523], ["H", 0.5, 0.8333, 0.2523], ["H", 0.6667, 0.6667, 0.2523], ["H", 0.6667, 0.1667, 0.2523], ["H", 0.8333, 0.5, 0.2523], ["H", 0.0, 0.8333, 0.2523], ["H", 1.0, 0.3333, 0.2523], ["O", 0.451, 0.0631, 0.9046], ["O", 0.9992, 0.0119, 0.6251], ["Hf", 0.4505, 0.4678, 0.8311], ["O", 0.0847, 0.9071, 0.731], ["O", 0.6514, 0.3184, 0.624], ["Hf", 0.4939, 0.7766, 0.8729], ["Ge", 0.45, 0.1822, 0.7568], ["O", 0.0142, 0.3549, 0.9097], ["O", 0.7479, 0.5224, 0.6685], ["O", 0.5402, 0.1129, 0.7751], ["Hf", 0.5519, 0.6925, 0.9392], ["O", 0.5129, 0.0259, 0.6276], ["O", 0.9929, 0.2626, 0.799], ["O", 0.3104, 0.783, 0.8981], ["Hf", 0.6671, 0.0001, 0.6464], ["Hf", 0.6302, 0.2544, 0.8952], ["Ge", 0.9089, 0.8151, 0.942], ["Ge", 0.9334, 0.8556, 0.7101], ["O", 0.6856, 0.8652, 0.9626], ["O", 0.8526, 0.674, 0.6222], ["O", 0.157, 0.3803, 0.6255], ["O", 0.3827, 0.6965, 0.9586], ["O", 0.582, 0.9163, 0.7302], ["O", 0.3744, 0.363, 0.8658], ["O", 0.7247, 0.0701, 0.6837], ["O", 0.7984, 0.4143, 0.9188], ["Ge", 0.1861, 0.9143, 0.7609], ["O", 0.9785, 0.8369, 0.6728], ["Hf", 0.7047, 0.4988, 0.9419], ["O", 0.5737, 0.7785, 0.67], ["O", 0.5439, 0.5872, 0.7919], ["O", 0.2701, 0.9179, 0.69], ["Hf", 0.5218, 0.7162, 0.7124], ["O", 0.7761, 0.8587, 0.7177], ["Ge", 0.7047, 0.5332, 0.7031], ["O", 0.1391, 0.8453, 0.63], ["O", 0.0668, 0.6141, 0.7422], ["O", 0.5607, 0.8661, 0.9174], ["O", 0.6445, 0.8342, 0.6214], ["O", 0.7421, 0.7081, 0.9256], ["O", 0.2003, 0.1033, 0.6677], ["Ge", 0.3515, 0.1014, 0.696], ["O", 0.0908, 0.8035, 0.7877], ["Hf", 0.8074, 0.0654, 0.7187], ["Ge", 0.5159, 0.6798, 0.6393], ["Ge", 0.0939, 0.962, 0.8932], ["O", 0.8137, 0.1378, 0.6247], ["O", 0.5843, 0.2699, 0.8562], ["O", 0.9894, 0.9643, 0.9621], ["O", 0.8909, 0.4983, 0.8203], ["Hf", 0.3735, 0.8597, 0.9382], ["O", 0.3183, 0.1676, 0.9613], ["O", 0.1067, 0.4306, 0.8516], ["O", 0.8781, 0.3899, 0.7659], ["Hf", 0.1672, 0.5013, 0.6549], ["O", 0.8074, 0.6003, 0.773], ["O", 0.2958, 0.2156, 0.7122], ["O", 0.3426, 0.1546, 0.6226], ["O", 0.5002, 0.8439, 0.7884], ["Ge", 0.2106, 0.2113, 0.9427], ["O", 0.4487, 0.9116, 0.8535], ["O", 0.4554, 0.6404, 0.8413], ["O", 0.8686, 0.6649, 0.9641], ["O", 0.0482, 0.5726, 0.686], ["Ge", 0.0918, 0.9609, 0.646], ["Hf", 0.9164, 0.4433, 0.7221], ["Ge", 0.3515, 0.9384, 0.8783], ["Hf", 0.3902, 0.6406, 0.7859], ["O", 0.1614, 0.1227, 0.9102], ["O", 0.5438, 0.0043, 0.9599], ["O", 0.6524, 0.3436, 0.9658], ["O", 0.3296, 0.6711, 0.6952], ["O", 0.2822, 0.417, 0.8079], ["O", 0.3108, 0.3806, 0.9272], ["O", 0.6183, 0.4342, 0.8179], ["Ge", 0.558, 0.9736, 0.7634], ["O", 0.2793, 0.0911, 0.7706], ["O", 0.9752, 0.4574, 0.9611], ["O", 0.5505, 0.537, 0.9622], ["O", 0.5619, 0.395, 0.9087], ["O", 0.7213, 0.3995, 0.7189], ["O", 0.1117, 0.2566, 0.9639], ["Ge", 0.6379, 0.5004, 0.7828], ["O", 0.4928, 0.1907, 0.6727], ["O", 0.0322, 0.825, 0.9175], ["O", 0.4819, 0.6079, 0.8996], ["O", 0.1721, 0.5699, 0.7965], ["Ge", 0.1572, 0.2042, 0.692], ["O", 0.0198, 0.5303, 0.631], ["Hf", 0.9834, 0.597, 0.7844], ["O", 0.3457, 0.6599, 0.6308], ["Ge", 0.421, 0.4233, 0.8993], ["O", 0.5189, 0.3601, 0.7623], ["O", 0.9537, 0.9282, 0.872], ["O", 0.8422, 0.0008, 0.9183], ["Ge", 0.7073, 0.0171, 0.9384], ["O", 0.7268, 0.2154, 0.814], ["O", 0.5673, 0.564, 0.7083], ["Ge", 0.1215, 0.4128, 0.8155], ["Hf", 0.2154, 0.744, 0.7118], ["O", 0.4016, 0.6309, 0.7467], ["O", 0.9262, 0.1561, 0.864], ["O", 0.1659, 0.358, 0.6818], ["Ge", 0.8339, 0.2395, 0.7855], ["O", 0.8685, 0.6729, 0.7147], ["O", 0.3033, 0.8613, 0.7474], ["O", 0.7586, 0.0867, 0.7639], ["O", 0.8295, 0.1705, 0.9606], ["Ge", 0.4983, 0.1834, 0.6371], ["Ge", 0.8475, 0.9965, 0.8815], ["Ge", 0.7349, 0.3539, 0.8341], ["O", 0.4662, 0.1265, 0.7241], ["Ge", 0.9679, 0.3225, 0.8744], ["O", 0.7314, 0.1642, 0.9157], ["Ge", 0.8872, 0.3274, 0.9359], ["Hf", 0.934, 0.637, 0.6533], ["O", 0.9231, 0.2724, 0.7197], ["O", 0.6895, 0.8855, 0.8658], ["O", 0.9929, 0.0694, 0.7046], ["O", 0.8198, 0.3395, 0.8677], ["O", 0.2097, 0.9552, 0.8691], ["O", 0.2282, 0.8433, 0.9622], ["O", 0.5119, 0.5323, 0.627]]}, "structure_after_r2scan": {"lattice_angstrom": [[9.567, 5.524, 0.0], [-9.567, 5.524, 0.0], [0.0, 0.0, 47.752]], "sites_fractional": [["Ga", 0.9969, 0.4985, 0.591], ["Ga", 0.1599, 0.8345, 0.5898], ["Ga", 0.9957, 1.0, 0.5866], ["Ga", 0.1641, 0.3358, 0.5888], ["Ga", 0.3282, 0.6632, 0.5881], ["Ga", 0.3295, 0.1676, 0.5853], ["Ga", 0.4989, 0.5009, 0.5877], ["Ga", 0.6661, 0.8342, 0.583], ["Ga", 0.4963, 0.9997, 0.5861], ["Ga", 0.6629, 0.3315, 0.5873], ["Ga", 0.8319, 0.6661, 0.5856], ["Ga", 0.83, 0.1656, 0.5878], ["N", 0.1626, 0.6673, 0.5766], ["N", 0.3278, 0.996, 0.5741], ["N", 0.1628, 0.1693, 0.5743], ["N", 0.3321, 0.5006, 0.5741], ["N", 0.4931, 0.8314, 0.5737], ["N", 0.4983, 0.3361, 0.5737], ["N", 0.665, 0.6658, 0.573], ["N", 0.8321, 0.0018, 0.5729], ["N", 0.6633, 0.1649, 0.5735], ["N", 0.8323, 0.496, 0.5746], ["N", 0.9992, 0.8351, 0.5734], ["N", 0.9959, 0.3343, 0.5752], ["Ga", 0.1656, 0.6667, 0.5344], ["Ga", 0.332, 0.9985, 0.5332], ["Ga", 0.1659, 0.1677, 0.5333], ["Ga", 0.3332, 0.4999, 0.5335], ["Ga", 0.4978, 0.8329, 0.5328], ["Ga", 0.5004, 0.3344, 0.5331], ["Ga", 0.6664, 0.6655, 0.5325], ["Ga", 0.8342, 0.0013, 0.5325], ["Ga", 0.6668, 0.1667, 0.5331], ["Ga", 0.8339, 0.4987, 0.5337], ["Ga", 0.0007, 0.834, 0.533], ["Ga", 0.9994, 0.334, 0.5341], ["N", 0.0, 0.5, 0.5198], ["N", 0.1667, 0.8333, 0.5198], ["N", 0.0, 0.0, 0.5198], ["N", 0.1667, 0.3333, 0.5198], ["N", 0.3333, 0.6667, 0.5198], ["N", 0.3333, 0.1667, 0.5198], ["N", 0.5, 0.5, 0.5198], ["N", 0.6667, 0.8333, 0.5198], ["N", 0.5, 0.0, 0.5198], ["N", 0.6667, 0.3333, 0.5198], ["N", 0.8333, 0.6667, 0.5198], ["N", 0.8333, 0.1667, 0.5198], ["Ga", 0.0, 0.5, 0.4788], ["Ga", 0.1667, 0.8333, 0.4788], ["Ga", 0.0, 0.0, 0.4788], ["Ga", 0.1667, 0.3333, 0.4788], ["Ga", 0.3333, 0.6667, 0.4788], ["Ga", 0.3333, 0.1667, 0.4788], ["Ga", 0.5, 0.5, 0.4788], ["Ga", 0.6667, 0.8333, 0.4788], ["Ga", 0.5, 0.0, 0.4788], ["Ga", 0.6667, 0.3333, 0.4788], ["Ga", 0.8333, 0.6667, 0.4788], ["Ga", 0.8333, 0.1667, 0.4788], ["N", 0.1667, 0.6667, 0.4654], ["N", 0.3333, 1.0, 0.4654], ["N", 0.1667, 0.1667, 0.4654], ["N", 0.3333, 0.5, 0.4654], ["N", 0.5, 0.8333, 0.4654], ["N", 0.5, 0.3333, 0.4654], ["N", 0.6667, 0.6667, 0.4654], ["N", 0.8333, 1.0, 0.4654], ["N", 0.6667, 0.1667, 0.4654], ["N", 0.8333, 0.5, 0.4654], ["N", 0.0, 0.8333, 0.4654], ["N", 1.0, 0.3333, 0.4654], ["Ga", 0.1667, 0.6667, 0.4244], ["Ga", 0.3333, 1.0, 0.4244], ["Ga", 0.1667, 0.1667, 0.4244], ["Ga", 0.3333, 0.5, 0.4244], ["Ga", 0.5, 0.8333, 0.4244], ["Ga", 0.5, 0.3333, 0.4244], ["Ga", 0.6667, 0.6667, 0.4244], ["Ga", 0.8333, 1.0, 0.4244], ["Ga", 0.6667, 0.1667, 0.4244], ["Ga", 0.8333, 0.5, 0.4244], ["Ga", 0.0, 0.8333, 0.4244], ["Ga", 1.0, 0.3333, 0.4244], ["N", 0.0, 0.5, 0.411], ["N", 0.1667, 0.8333, 0.411], ["N", 0.0, 0.0, 0.411], ["N", 0.1667, 0.3333, 0.411], ["N", 0.3333, 0.6667, 0.411], ["N", 0.3333, 0.1667, 0.411], ["N", 0.5, 0.5, 0.411], ["N", 0.6667, 0.8333, 0.411], ["N", 0.5, 0.0, 0.411], ["N", 0.6667, 0.3333, 0.411], ["N", 0.8333, 0.6667, 0.411], ["N", 0.8333, 0.1667, 0.411], ["Ga", 0.0, 0.5, 0.37], ["Ga", 0.1667, 0.8333, 0.37], ["Ga", 0.0, 0.0, 0.37], ["Ga", 0.1667, 0.3333, 0.37], ["Ga", 0.3333, 0.6667, 0.37], ["Ga", 0.3333, 0.1667, 0.37], ["Ga", 0.5, 0.5, 0.37], ["Ga", 0.6667, 0.8333, 0.37], ["Ga", 0.5, 0.0, 0.37], ["Ga", 0.6667, 0.3333, 0.37], ["Ga", 0.8333, 0.6667, 0.37], ["Ga", 0.8333, 0.1667, 0.37], ["N", 0.1667, 0.6667, 0.3566], ["N", 0.3333, 1.0, 0.3566], ["N", 0.1667, 0.1667, 0.3566], ["N", 0.3333, 0.5, 0.3566], ["N", 0.5, 0.8333, 0.3566], ["N", 0.5, 0.3333, 0.3566], ["N", 0.6667, 0.6667, 0.3566], ["N", 0.8333, 1.0, 0.3566], ["N", 0.6667, 0.1667, 0.3566], ["N", 0.8333, 0.5, 0.3566], ["N", 0.0, 0.8333, 0.3566], ["N", 1.0, 0.3333, 0.3566], ["H", 0.3333, 1.0, 0.3352], ["H", 0.1667, 0.1667, 0.3352], ["H", 0.3333, 0.5, 0.3352], ["H", 0.5, 0.8333, 0.3352], ["H", 0.6667, 0.6667, 0.3352], ["H", 0.6667, 0.1667, 0.3352], ["H", 0.8333, 0.5, 0.3352], ["H", 0.0, 0.8333, 0.3352], ["H", 1.0, 0.3333, 0.3352], ["Ga", 0.9972, 0.4938, 0.9986], ["Ga", 0.1746, 0.8352, 0.9991], ["Ga", 0.0019, 0.9982, 0.0002], ["Ga", 0.1628, 0.3245, 0.9998], ["Ga", 0.3359, 0.6674, 0.9984], ["Ga", 0.3336, 0.1675, 0.9991], ["Ga", 0.5046, 0.5004, 0.0005], ["Ga", 0.6717, 0.8402, 0.0017], ["Ga", 0.5081, 0.0042, 0.9992], ["Ga", 0.6662, 0.3328, 0.003], ["Ga", 0.8413, 0.6675, 0.0032], ["Ga", 0.8393, 0.1704, 0.0001], ["N", 0.1671, 0.6624, 0.0118], ["N", 0.3413, 0.0042, 0.0126], ["N", 0.167, 0.1619, 0.0143], ["N", 0.3335, 0.4981, 0.0113], ["N", 0.5005, 0.8335, 0.0134], ["N", 0.4975, 0.3334, 0.0144], ["N", 0.6721, 0.6711, 0.0136], ["N", 0.8384, 0.0042, 0.0138], ["N", 0.6713, 0.1673, 0.0138], ["N", 0.8363, 0.4991, 0.0147], ["N", 0.0085, 0.8347, 0.0139], ["N", 0.0028, 0.3332, 0.0139], ["Ga", 0.1664, 0.6657, 0.0533], ["Ga", 0.3348, 0.0012, 0.0537], ["Ga", 0.1669, 0.1659, 0.0544], ["Ga", 0.3327, 0.4997, 0.0535], ["Ga", 0.4993, 0.8334, 0.0542], ["Ga", 0.4986, 0.3328, 0.0547], ["Ga", 0.6672, 0.6673, 0.0546], ["Ga", 0.8347, 0.0013, 0.0545], ["Ga", 0.667, 0.1659, 0.0545], ["Ga", 0.8345, 0.4997, 0.055], ["Ga", 0.0023, 0.8345, 0.0546], ["Ga", 0.0003, 0.3335, 0.0543], ["N", 0.0, 0.5, 0.0678], ["N", 0.1667, 0.8333, 0.0678], ["N", 0.0, 0.0, 0.0678], ["N", 0.1667, 0.3333, 0.0678], ["N", 0.3333, 0.6667, 0.0678], ["N", 0.3333, 0.1667, 0.0678], ["N", 0.5, 0.5, 0.0678], ["N", 0.6667, 0.8333, 0.0678], ["N", 0.5, 0.0, 0.0678], ["N", 0.6667, 0.3333, 0.0678], ["N", 0.8333, 0.6667, 0.0678], ["N", 0.8333, 0.1667, 0.0678], ["Ga", 0.0, 0.5, 0.1088], ["Ga", 0.1667, 0.8333, 0.1088], ["Ga", 0.0, 0.0, 0.1088], ["Ga", 0.1667, 0.3333, 0.1088], ["Ga", 0.3333, 0.6667, 0.1088], ["Ga", 0.3333, 0.1667, 0.1088], ["Ga", 0.5, 0.5, 0.1088], ["Ga", 0.6667, 0.8333, 0.1088], ["Ga", 0.5, 0.0, 0.1088], ["Ga", 0.6667, 0.3333, 0.1088], ["Ga", 0.8333, 0.6667, 0.1088], ["Ga", 0.8333, 0.1667, 0.1088], ["N", 0.1667, 0.6667, 0.1222], ["N", 0.3333, 1.0, 0.1222], ["N", 0.1667, 0.1667, 0.1222], ["N", 0.3333, 0.5, 0.1222], ["N", 0.5, 0.8333, 0.1222], ["N", 0.5, 0.3333, 0.1222], ["N", 0.6667, 0.6667, 0.1222], ["N", 0.8333, 1.0, 0.1222], ["N", 0.6667, 0.1667, 0.1222], ["N", 0.8333, 0.5, 0.1222], ["N", 0.0, 0.8333, 0.1222], ["N", 1.0, 0.3333, 0.1222], ["Ga", 0.1667, 0.6667, 0.1632], ["Ga", 0.3333, 1.0, 0.1632], ["Ga", 0.1667, 0.1667, 0.1632], ["Ga", 0.3333, 0.5, 0.1632], ["Ga", 0.5, 0.8333, 0.1632], ["Ga", 0.5, 0.3333, 0.1632], ["Ga", 0.6667, 0.6667, 0.1632], ["Ga", 0.8333, 1.0, 0.1632], ["Ga", 0.6667, 0.1667, 0.1632], ["Ga", 0.8333, 0.5, 0.1632], ["Ga", 0.0, 0.8333, 0.1632], ["Ga", 1.0, 0.3333, 0.1632], ["N", 0.0, 0.5, 0.1766], ["N", 0.1667, 0.8333, 0.1766], ["N", 0.0, 0.0, 0.1766], ["N", 0.1667, 0.3333, 0.1766], ["N", 0.3333, 0.6667, 0.1766], ["N", 0.3333, 0.1667, 0.1766], ["N", 0.5, 0.5, 0.1766], ["N", 0.6667, 0.8333, 0.1766], ["N", 0.5, 0.0, 0.1766], ["N", 0.6667, 0.3333, 0.1766], ["N", 0.8333, 0.6667, 0.1766], ["N", 0.8333, 0.1667, 0.1766], ["Ga", 0.0, 0.5, 0.2176], ["Ga", 0.1667, 0.8333, 0.2176], ["Ga", 0.0, 0.0, 0.2176], ["Ga", 0.1667, 0.3333, 0.2176], ["Ga", 0.3333, 0.6667, 0.2176], ["Ga", 0.3333, 0.1667, 0.2176], ["Ga", 0.5, 0.5, 0.2176], ["Ga", 0.6667, 0.8333, 0.2176], ["Ga", 0.5, 0.0, 0.2176], ["Ga", 0.6667, 0.3333, 0.2176], ["Ga", 0.8333, 0.6667, 0.2176], ["Ga", 0.8333, 0.1667, 0.2176], ["N", 0.1667, 0.6667, 0.231], ["N", 0.3333, 1.0, 0.231], ["N", 0.1667, 0.1667, 0.231], ["N", 0.3333, 0.5, 0.231], ["N", 0.5, 0.8333, 0.231], ["N", 0.5, 0.3333, 0.231], ["N", 0.6667, 0.6667, 0.231], ["N", 0.8333, 1.0, 0.231], ["N", 0.6667, 0.1667, 0.231], ["N", 0.8333, 0.5, 0.231], ["N", 0.0, 0.8333, 0.231], ["N", 1.0, 0.3333, 0.231], ["H", 0.3333, 1.0, 0.2523], ["H", 0.1667, 0.1667, 0.2523], ["H", 0.3333, 0.5, 0.2523], ["H", 0.5, 0.8333, 0.2523], ["H", 0.6667, 0.6667, 0.2523], ["H", 0.6667, 0.1667, 0.2523], ["H", 0.8333, 0.5, 0.2523], ["H", 0.0, 0.8333, 0.2523], ["H", 1.0, 0.3333, 0.2523], ["O", 0.4412, 0.0611, 0.9046], ["O", 0.9825, 0.9944, 0.6249], ["Hf", 0.4244, 0.465, 0.8299], ["O", 0.0524, 0.8985, 0.7316], ["O", 0.6383, 0.3059, 0.6253], ["Hf", 0.4902, 0.7797, 0.8726], ["Ge", 0.4226, 0.16, 0.7565], ["O", 0.0058, 0.3574, 0.9103], ["O", 0.7295, 0.5016, 0.669], ["O", 0.5134, 0.0851, 0.7733], ["Hf", 0.5462, 0.6932, 0.9392], ["O", 0.5025, 0.0157, 0.627], ["O", 0.9647, 0.2475, 0.8009], ["O", 0.3028, 0.7809, 0.898], ["Hf", 0.6578, 0.9947, 0.6464], ["Hf", 0.6179, 0.2519, 0.8955], ["Ge", 0.9041, 0.8135, 0.9422], ["Ge", 0.9048, 0.8375, 0.709], ["O", 0.6791, 0.8657, 0.9626], ["O", 0.8463, 0.6595, 0.6227], ["O", 0.1639, 0.3721, 0.6257], ["O", 0.3771, 0.6958, 0.9588], ["O", 0.5422, 0.8893, 0.729], ["O", 0.3603, 0.3644, 0.8651], ["O", 0.6948, 0.0524, 0.6846], ["O", 0.7882, 0.4128, 0.9185], ["Ge", 0.1485, 0.8954, 0.7604], ["O", 0.9544, 0.8121, 0.6722], ["Hf", 0.6966, 0.499, 0.9416], ["O", 0.5632, 0.7653, 0.6696], ["O", 0.4972, 0.567, 0.7843], ["O", 0.2412, 0.874, 0.6933], ["Hf", 0.5034, 0.6981, 0.7094], ["O", 0.741, 0.834, 0.7165], ["Ge", 0.6826, 0.5125, 0.7034], ["O", 0.1329, 0.8346, 0.6295], ["O", 0.0418, 0.592, 0.7417], ["O", 0.5535, 0.8657, 0.9172], ["O", 0.6393, 0.8305, 0.6215], ["O", 0.7369, 0.7092, 0.9257], ["O", 0.1785, 0.0694, 0.6686], ["Ge", 0.3191, 0.0617, 0.6958], ["O", 0.0527, 0.7805, 0.7863], ["Hf", 0.778, 0.0439, 0.7201], ["Ge", 0.5057, 0.6737, 0.6379], ["Ge", 0.0866, 0.9605, 0.8934], ["O", 0.8065, 0.1354, 0.6256], ["O", 0.5712, 0.2679, 0.8561], ["O", 0.9833, 0.963, 0.9622], ["O", 0.86, 0.482, 0.8199], ["Hf", 0.3646, 0.8569, 0.9383], ["O", 0.3172, 0.1727, 0.9609], ["O", 0.0876, 0.434, 0.8515], ["O", 0.8515, 0.368, 0.7654], ["Hf", 0.1582, 0.4833, 0.6556], ["O", 0.7687, 0.5747, 0.7713], ["O", 0.2676, 0.181, 0.7125], ["O", 0.3323, 0.1511, 0.623], ["O", 0.4472, 0.8091, 0.7852], ["Ge", 0.2065, 0.2135, 0.9425], ["O", 0.4417, 0.9129, 0.8534], ["O", 0.4531, 0.6428, 0.8416], ["O", 0.8624, 0.6626, 0.9641], ["O", 0.0293, 0.5465, 0.6871], ["Ge", 0.068, 0.9342, 0.6454], ["Hf", 0.89, 0.4156, 0.7221], ["Ge", 0.3421, 0.935, 0.8783], ["Hf", 0.3393, 0.6106, 0.7798], ["O", 0.1544, 0.1212, 0.9104], ["O", 0.5357, 0.0026, 0.9598], ["O", 0.648, 0.3467, 0.9659], ["O", 0.3051, 0.6293, 0.6869], ["O", 0.2525, 0.414, 0.8074], ["O", 0.3026, 0.3814, 0.9263], ["O", 0.5772, 0.4258, 0.8159], ["Ge", 0.4617, 0.9223, 0.7581], ["O", 0.253, 0.069, 0.7712], ["O", 0.9671, 0.4572, 0.9612], ["O", 0.5426, 0.5366, 0.962], ["O", 0.5529, 0.3958, 0.908], ["O", 0.696, 0.3766, 0.7187], ["O", 0.1079, 0.2574, 0.9641], ["Ge", 0.5971, 0.4809, 0.7807], ["O", 0.4652, 0.151, 0.6733], ["O", 0.0268, 0.8234, 0.9176], ["O", 0.4772, 0.6106, 0.8994], ["O", 0.1323, 0.5515, 0.7947], ["Ge", 0.1317, 0.1734, 0.692], ["O", 0.0124, 0.5159, 0.6313], ["Hf", 0.9442, 0.5737, 0.7832], ["O", 0.3394, 0.6548, 0.6287], ["Ge", 0.4133, 0.426, 0.8985], ["O", 0.4881, 0.3368, 0.7599], ["O", 0.9449, 0.9236, 0.8724], ["O", 0.8345, 0.0017, 0.9183], ["Ge", 0.6999, 0.0171, 0.9385], ["O", 0.6977, 0.1958, 0.8125], ["O", 0.5433, 0.5425, 0.7089], ["Ge", 0.0896, 0.4021, 0.8158], ["Hf", 0.2001, 0.6959, 0.7124], ["O", 0.3336, 0.6254, 0.739], ["O", 0.9315, 0.158, 0.8648], ["O", 0.1397, 0.3252, 0.6814], ["Ge", 0.8058, 0.2117, 0.7843], ["O", 0.8419, 0.6563, 0.7151], ["O", 0.2732, 0.8386, 0.7491], ["O", 0.7541, 0.072, 0.762], ["O", 0.823, 0.1697, 0.9607], ["Ge", 0.4832, 0.1692, 0.6377], ["Ge", 0.843, 0.9968, 0.8817], ["Ge", 0.7195, 0.3315, 0.8346], ["O", 0.432, 0.089, 0.7247], ["Ge", 0.9588, 0.3191, 0.8755], ["O", 0.7219, 0.1643, 0.9161], ["Ge", 0.8771, 0.3268, 0.9364], ["Hf", 0.9169, 0.6132, 0.6541], ["O", 0.9027, 0.2508, 0.7181], ["O", 0.6851, 0.8915, 0.8654], ["O", 0.9606, 0.0393, 0.7028], ["O", 0.8024, 0.3194, 0.8677], ["O", 0.2017, 0.954, 0.8691], ["O", 0.2202, 0.8425, 0.9622], ["O", 0.5097, 0.5289, 0.6265]]}, "definitions": "The barrier for holes is the channel's valence edge less the insulator's, and that for electrons is the insulator's conduction edge less the channel's. By our own rule, the glass's valence edge passes over one filled level for every 20 anions, which in oxides usually puts it 0.2 to 0.7 eV under the highest, and with nitrogen can put it further. Its conduction edge passes over up to as many empty levels that are spread over fewer than ten atoms.", "run_times": ["r²SCAN and HSE06 on the channel's crystal (4 atoms): 11 s on 16 vCPUs (Intel Xeon).", "melt, quench and vibrations of the glass with PET-MAD, 6 runs (105 atoms): 1,406 to 3,034 s each on 4 vCPUs (AMD EPYC).", "r²SCAN relaxation of the glass in the DFT code, 6 runs (105 atoms): 197 to 761 s each on 16 vCPUs (Intel Xeon).", "levels of the glass in the DFT code, once with HSE06 and twice with dielectric-dependent PBE0, 6 runs (105 atoms): 681 to 1,047 s each on 16 vCPUs (Intel Xeon).", "melt and quench of the insulator on the channel with PET-MAD, 10 runs (291 atoms): 1,148 to 2,631 s each on 16 vCPUs (AMD EPYC).", "r²SCAN relaxation of the stack in the DFT code, 10 runs (381 atoms): 416 to 1,495 s each on 16 vCPUs (Intel Xeon)."]}